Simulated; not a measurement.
{"series": "Loss of NH2 from MMe(NH2)2 as a radical, in the gas", "what_changes": "the central atom, M", "about": "These values are gathered from the members' own records, and the series may have further members that aren't given here. A pair of members is compared in the methods that have both. The methods disagree on it if two put it in opposite orders, each by more than any stated margin, and it's otherwise too close to tell if one is within that margin. Signs are counted likewise. A percentage is null where the mean size is within the margin. Agreement between methods doesn't show that they're right.", "quantities": [{"quantity": "the reaction's enthalpy at 298 K, in kJ/mol", "methods_and_checks": ["Single points, in Gaussian bases, on PBE0-D3(BJ) structures, with shared vibrational and spin–orbit terms. CCSD(T) is in a triple-zeta basis, with MP2's correction to quadruple zeta. A member may never have been made. The check that follows covers only the members that are marked as within it. On 36 measured main-group bond enthalpies (nearly all to H, halogens or alkyls, and none of them to Ga or In), ωB97M-V is off by a mean of 10 kJ/mol (3.1%), and passes the marks that were set beforehand."], "members": [{"member": "BMe(NH2)2", "ωB97M-V": 539.7, "PBE0-D3(BJ)": 518.6, "r²SCAN-D4": 501.4, "ωB97M(2)": 537.9, "CCSD(T)": 528.4}, {"member": "AlMe(NH2)2", "ωB97M-V": 460.2, "PBE0-D3(BJ)": 430.5, "r²SCAN-D4": 425.7, "ωB97M(2)": 454.4, "CCSD(T)": 449.8}, {"member": "GaMe(NH2)2", "note": "In PBE0-D3(BJ), GaMe(NH2)2 keeps 1 stray imaginary mode, of up to 85i cm⁻¹, which pushing the atoms that way didn't remove.", "ωB97M-V": 379.6, "PBE0-D3(BJ)": 367.2, "r²SCAN-D4": 357.5, "ωB97M(2)": 384.9, "CCSD(T)": 383.6}, {"member": "InMe(NH2)2", "ωB97M-V": 312.5, "PBE0-D3(BJ)": 297.0, "r²SCAN-D4": 285.4, "ωB97M(2)": 315.0, "CCSD(T)": 309.9}], "agreement": {"margin": 4.0, "all methods": {"on_each_member's_sign": {"agree": 4, "disagree": 0}, "on_each_pair's_order": {"agree": 6, "disagree": 0}}, "PBE0-D3(BJ) against ωB97M-V": {"on_each_member's_sign": {"agree": 4, "disagree": 0}, "on_each_pair's_order": {"agree": 6, "disagree": 0}, "mean_difference": -19.7, "mean_absolute_difference_as_percent_of_the_mean_size": 4.7, "mean_absolute_difference_in_changes_between_members_as_percent_of_their_mean_size": 7.5}, "r²SCAN-D4 against ωB97M-V": {"on_each_member's_sign": {"agree": 4, "disagree": 0}, "on_each_pair's_order": {"agree": 6, "disagree": 0}, "mean_difference": -30.5, "mean_absolute_difference_as_percent_of_the_mean_size": 7.2, "mean_absolute_difference_in_changes_between_members_as_percent_of_their_mean_size": 7.3}, "ωB97M(2) against ωB97M-V": {"on_each_member's_sign": {"agree": 4, "disagree": 0}, "on_each_pair's_order": {"agree": 6, "disagree": 0}, "mean_difference": 0.05, "mean_absolute_difference_as_percent_of_the_mean_size": 0.9, "mean_absolute_difference_in_changes_between_members_as_percent_of_their_mean_size": 4.9}, "CCSD(T) against ωB97M-V": {"on_each_member's_sign": {"agree": 4, "disagree": 0}, "on_each_pair's_order": {"agree": 6, "disagree": 0}, "mean_difference": -5.08, "mean_absolute_difference_as_percent_of_the_mean_size": 1.7, "mean_absolute_difference_in_changes_between_members_as_percent_of_their_mean_size": 7.0}}}, {"quantity": "the length of the bond that breaks, in Å", "methods_and_checks": ["Relaxed in PBE0-D3(BJ), in the DFT code. On 33 measured gas-phase bond lengths, PBE0-D3(BJ) is off by a mean of 0.009 Å (0.5%), and passes the marks that were set beforehand."], "members": [{"member": "BMe(NH2)2", "PBE0-D3(BJ)": 1.416}, {"member": "AlMe(NH2)2", "PBE0-D3(BJ)": 1.774}, {"member": "GaMe(NH2)2", "PBE0-D3(BJ)": 1.812}, {"member": "InMe(NH2)2", "PBE0-D3(BJ)": 2.027}]}]}